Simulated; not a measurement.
{"formula": "Sr2Al2O5", "space_group": "Ima2", "property": "point defect", "of": {"defect": "interstitial O"}, "method": {"name": "DD-RSH-CAM supercell at one k-point, with the atoms held where r²SCAN left them after a search in PBEsol, and corrected for its size", "program": "VASP 6.6.1, with our DFT code for the band gap and the permittivities, and pydefect 0.10.1 for the correction", "known_error": "This sort of defect wasn't checked systematically, but donors' levels deeper than 0.1 eV were 0.4 eV from measured ones on average, and anion vacancies' 0.2 eV."}, "notes": ["Charges from 0 to −2 were calculated, in a supercell of 90 atoms whose images lie 11.4 Å apart. There, at one mean-value k-point, away from Γ, VASP relaxed eight defect structures with PBEsol, and then, with r²SCAN, the best at each charge that the defect held. A relaxation stops, often at its first step in the second functional, once it is predicted to gain under 4 meV more in the first or 8 meV in the second, and that gain is counted. One that runs out of steps may have up to 50 meV left. The size correction (after Kumagai and Oba) uses a static permittivity of 11 to 21 by axis.", "Each charge's spin was chosen at a k-point that splits degenerate levels, and in PBEsol unless another came close there, so a higher one may be the true one. Only its likeliest places were calculated, so a lower one may have been missed. Only the nearest neighbours are listed, so longer bonds may be left out.", "In our tests on nine oxides of Zn, Cd or main-group metals, DD-RSH-CAM's gap was always wider than the measured one, by 0.7 eV on average. So this gap may be too wide, and levels may lie nearer one edge or both than is given.", "The remaining notes are on the crystal's structure and ground state.", "The gap in r²SCAN is typically 20 to 30% too narrow, by our tests."], "caution": "Some of these results are doubtful; see the notes after them.", "structure": {"cell": {"a": 14.867, "b": 5.547, "c": 5.423}, "sites": [["Sr", "8c", 0.1116, 0.0122, 0], ["Al", "4a", 0, 0, 0.4963], ["Al", "4b", 0.25, 0.572, 0.0237], ["O", "4b", 0.25, 0.6739, 0.33], ["O", "8c", 0.0072, 0.7478, 0.2474], ["O", "8c", 0.1414, 0.0489, 0.4858]], "relaxed_in": "r²SCAN", "starting_structure": "a calculated one from the Alexandria database"}, "values": {"host_band_gap_eV": 6.31, "stable_charges": [0, -1, -2], "further_charges_may_be_stable": true, "transition_levels": [{"charges": "0/-1", "above_valence_band_eV": null, "below_conduction_band_eV": null}, {"charges": "-1/-2", "above_valence_band_eV": 2.35, "below_conduction_band_eV": 3.96}]}, "ground_state": {"method": "r²SCAN", "program": "our DFT code", "energy_above_hull_meV_per_atom": 52, "magnetic_order": "none"}, "notes_on_the_results": {"notes": ["VASP then ran DD-RSH-CAM on three of the defect's structures and on the perfect cell, with the atoms held. Those are the states that were stable in r²SCAN or might become so, and the hybrid hasn't tested any other charge. The valence-band top is the perfect cell's highest level, moved by r²SCAN's step from its k-point to the true top, and the gap of 6.3 eV is DD-RSH-CAM's by our DFT code. DD-RSH-CAM's share of exact exchange falls from 100% at short range to 30% at long range, which is the inverse of the crystal's electronic permittivity, and is half way between at 0.3 Å.", "As the Fermi level rises through the gap, the defect's charge goes from 0 to −1, then −2. (0/−1) isn't settled: at a charge of 0, a further hole may well be held like the one before it, but this method can't show by how much. (−1/−2) lies 2.35 eV above the valence-band top and 3.96 eV below the conduction-band bottom. It isn't known whether the defect can turn positive.", "Counting from the valence-band top, the study from r²SCAN's energies, in HSE06's gap of 4.6 eV, has (0/−1) not settled; (−1/−2) at 1.58 eV. That puts (−1/−2) 2.99 eV below HSE06's conduction-band bottom. That study's energy at a charge of −1 isn't plain r²SCAN's, whose self-interaction tends to spread a carrier. The trapped hole's energy is taken from its orbital, as calculated in the same structure without that carrier.", "At a charge of −2, it has 2 Al at 1.88 to 1.94 Å and 4 Sr at 2.64 to 2.75 Å. At a charge of −1, with one unpaired electron and 62% of the atoms' spin on one O, it has 2 Al at 1.86 to 2.14 Å and 2 Sr at 2.70 to 2.73 Å.", "At a charge of −1, DD-RSH-CAM leaves a force of 0.7 eV/Å, net of any in the perfect cell, on an atom, so that state might gain up to some tenths of an eV by relaxing. With self-interaction taken out, the study in r²SCAN traps a hole 1.58 eV from the valence-band top, at a charge of −1. Methods can differ by half an eV or more on such a carrier, even on one structure."]}, "run_times": {"this_property": ["Our DFT code, r²SCAN DFPT permittivity and Born charges with their ground state (18 atoms, 36 k-points, further k-points of its own for the field's response): 12 s on 16 vCPUs (AMD EPYC).", "Our DFT code, RPA@r²SCAN dielectric matrix at one q-point with its ground state (18 atoms, 4 k-points, 933 empty bands, 150 eV screening cutoff): 17 s on 16 vCPUs (AMD EPYC).", "Our DFT code, DD-RSH-CAM single point (18 atoms, 32 k-points): 46 s on 16 vCPUs (Intel Xeon).", "Our DFT code, r²SCAN single point (18 atoms, 36 k-points): 7 s on 4 vCPUs (AMD EPYC 9R45).", "Our DFT code, HSE06 single point (18 atoms, 32 k-points): 43 s on 16 vCPUs (Intel Xeon).", "Our DFT code, r²SCAN single point with band energies (18 atoms, 128 k-points, bands at 4 k-points): 37 s on 4 vCPUs (Intel Xeon Platinum 8259CL).", "Our DFT code, r²SCAN DFPT Γ-point phonons, permittivity and Born charges with their ground state (18 atoms, 36 k-points, further k-points of its own for the field's response): 77 s on 4 vCPUs (AMD EPYC).", "pydefect, finite-size charge corrections, 17 runs: 2 to 5 s each on 4 vCPUs, summing to 56 s.", "Its runs, timed or not, include those on the perfect crystal, and the semilocal search for the defect's structures."]}}